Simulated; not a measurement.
{"formula": "PdRuO4", "space_group": "Cmmm", "property": "altermagnetism and spin splitting", "method": {"name": "r²SCAN", "program": "dft", "known_error": "Its classing of a given order agreed with a second analysis for all 137 antiferromagnets in our tests, so it is as sure as the calculated order and structure."}, "notes": ["These values belong to the calculated collinear order, which may well not be the real one, and another order would have others.", "The remaining notes are on the crystal's structure and ground state.", "Without a U, r²SCAN can turn an insulating oxide or halide with moments into a metal.", "r²SCAN can give a metal moments that are too large, or that the real one lacks, and can choose the wrong order."], "caution": "The crystal's structure or ground state is in some doubt; see the notes after the results.", "structure": {"cell": {"a": 6.417, "b": 6.397, "c": 3.11}, "sites": [["Pd", "2a", 0, 0, 0], ["Ru", "2c", 0.5, 0, 0.5], ["O", "4h", 0.1975, 0, 0.5], ["O", "4i", 0, 0.3119, 0]], "relaxed_in": "r²SCAN", "starting_structure": "a calculated one from the Open Quantum Materials Database"}, "values": {"is_altermagnet": false, "largest_spin_moment_within_a_sphere_μB": 0.98}, "ground_state": {"method": "r²SCAN", "program": "dft", "energy_above_hull_meV_per_atom": 0, "magnetic_order": "antiferromagnetic"}, "notes_on_the_results": {"notes": ["In the calculated order, spins are opposed in all of the Ru–Ru pairs at 3.11 Å. The real crystal's pattern can be another.", "It isn't an altermagnet, since a translation takes one spin's atoms to the other's, which makes the two spins' bands the same at every k-point. None of the orders that were searched is one.", "The remaining notes are on the crystal's structure and ground state.", "The ground state leaves out spin–orbit coupling, which is strong on Ru, and can change or remove the moments, and with them the order and any gap."]}}